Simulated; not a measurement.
{"material": "amorphous AlNbO₄ on monolayer WSe₂", "family": "amorphous insulators on monolayer channels", "design": {"channel": "WSe2", "host": "Nb", "guest": "Al", "share": 0.5, "nitrogen": 0}, "what": "one periodic stack of amorphous AlNbO₄ and monolayer WSe₂, with two interfaces", "formula": "Al21Nb21W12H8O88Se24", "method": "A stack is periodic, with one perfect trigonal prismatic sheet of 12 formula units between the two faces of a film of the insulator. The film was melted and quenched alone by the learned potential PET-MAD, with every mass set to 25 u, and four hydrogens on each face, which extra anions balance (two H₂O in an oxide). Restraints kept it within 21 Å, the anions apart, and each hydrogen on an anion near its face. That potential, with D3's dispersion, laid the sheet on the film and set the stack's height. Then r²SCAN+rVV10 relaxed its atoms for up to about eight steps at Γ, and r²SCAN at one other k-point lined up the sheet and the film's middle by the potentials at their atoms. The insulator's edges are medians over 6 cells of the glass alone, which PET-MAD quenched and r²SCAN relaxed. They are from PBE0 with 1/ε∞ of exact exchange, in one snapshot of PET-MAD's zero-point and 300 K vibrations. The sheet is cut from the 2H crystal, as r²SCAN+rVV10 relaxes that. Its edges are the free sheet's in HSE06, each moved as spin–orbit coupling moves r²SCAN's. The code is our DFT code, but for the crystal, the spin–orbit shifts and the glass's ε∞, which are VASP's.", "check_against_measurements": {"summary": "This method failed its check, against 20 barriers for holes by photoemission on MoS₂ and WS₂ of one or more layers. A change of insulator was 1.31 eV off (root mean square), where 0.5 was allowed and predicting no change gives 1.28. The values were 1.0 eV off, and the worst, one each of TiO₂ and ZnO, 2.5 eV. Three changes of channel on silica were 0.95 eV off, against 0.57. Six conduction edges by internal photoemission were from 0.4 eV too low to 1.4 eV too high. These figures are from before hydrogen was tethered to the anions in the melt. The channel's gap, which the barrier for electrons subtracts, is unchecked, as are the density, the permittivity and the bonds.", "properties": {}}, "caveats": ["The barriers rest on the dipoles of the film's faces, which the potential and the assumed amount of hydrogen set, and the standard errors leave that out. The potential feels no long-range field, and nothing keeps a film unpolarised. So a stack's barriers are for the film's middle, between faces whose own can differ by 2 eV. An insulator that is grown on a sheet may meet it quite differently, and its screening of the sheet's gap isn't included.", "A stack has a gap if r²SCAN gives it over 0.3 eV at its one k-point. The others are averaged in, and the mean is unsound if they are the majority.", "By our own rule, a cell is partly crystallised if its cations' strongest Bragg peak is over half a perfect crystal's. Glassy ones have 0.15 to 0.4 of it, and some lie between.", "The hybrid's gaps of these glasses can miss those of real films by about 2 eV either way. Silica's is 9.9 eV against a measured 8.9 (Afanas'ev and Stesmans, 2000).", "The quick quench leaves defects in some films, such as molecules of water, or silicon with under four anions."], "this_stack": {"electron_barrier_ev": 0.161, "hole_barrier_ev": 3.942, "r2scan_gap_at_one_k_point_ev": 1.503}, "mean_of_all_stacks": {"electron_barrier_ev": 0.143, "hole_barrier_ev": 3.961, "percent_with_a_gap": 93.75}, "partly_crystallised": false, "strongest_bragg_peak_of_the_cations": 0.293, "closest_pair_across_without_hydrogen": {"atoms": "Se–O", "angstrom": 2.87}, "hydrogens_on_no_anion": 0, "oxygens_with_two_or_more_hydrogens": 3, "quench_ps": 13.8, "structure_from_learned_potential": {"lattice_angstrom": [[11.424, 0.0, 0.0], [-5.712, 9.894, 0.0], [0.0, 0.0, 26.376]], "sites_fractional": [["W", 0.1766, 0.6579, 0.078], ["Se", 0.845, 0.3268, 0.0131], ["Se", 0.8445, 0.3258, 0.1395], ["W", 0.3434, 0.9906, 0.0762], ["Se", 0.0119, 0.6591, 0.0141], ["Se", 0.0095, 0.6591, 0.1404], ["W", 0.1791, 0.1591, 0.0759], ["Se", 0.8442, 0.8252, 0.0137], ["Se", 0.8448, 0.8266, 0.14], ["W", 0.3446, 0.4916, 0.0773], ["Se", 0.011, 0.1589, 0.0131], ["Se", 0.0131, 0.1609, 0.1382], ["W", 0.5114, 0.8251, 0.0781], ["Se", 0.1788, 0.4935, 0.0141], ["Se", 0.1771, 0.4909, 0.1404], ["W", 0.5119, 0.3271, 0.0758], ["Se", 0.1778, 0.9909, 0.0131], ["Se", 0.1778, 0.9928, 0.1393], ["W", 0.6782, 0.6588, 0.0772], ["Se", 0.345, 0.3265, 0.0131], ["Se", 0.3453, 0.3245, 0.1394], ["W", 0.8444, 0.9922, 0.0764], ["Se", 0.5113, 0.6592, 0.0146], ["Se", 0.5113, 0.6581, 0.1408], ["W", 0.6798, 0.1596, 0.0759], ["Se", 0.344, 0.8217, 0.0156], ["Se", 0.344, 0.8261, 0.1407], ["W", 0.8441, 0.4926, 0.0768], ["Se", 0.5107, 0.1577, 0.0132], ["Se", 0.5129, 0.1603, 0.1374], ["W", 0.0108, 0.8255, 0.0768], ["Se", 0.679, 0.4939, 0.0133], ["Se", 0.677, 0.4917, 0.1399], ["W", 0.0111, 0.3267, 0.0763], ["Se", 0.6764, 0.9903, 0.0138], ["Se", 0.6794, 0.9941, 0.14], ["O", 0.7908, 0.5994, 0.32], ["Al", 0.7124, 0.9168, 0.384], ["Nb", 0.6381, 0.3852, 0.4537], ["O", 0.3397, 0.526, 0.7906], ["O", 0.3693, 0.272, 0.7858], ["O", 0.8426, 0.8626, 0.7025], ["O", 0.4005, 0.0997, 0.246], ["O", 0.5962, 0.8875, 0.6842], ["Nb", 0.1232, 0.5944, 0.5425], ["O", 0.4926, 0.0585, 0.6298], ["Al", 0.4951, 0.1385, 0.6881], ["O", 0.5117, 0.9817, 0.8256], ["O", 0.2882, 0.6101, 0.5415], ["Al", 0.1085, 0.1556, 0.713], ["O", 0.0453, 0.0997, 0.4319], ["O", 0.3001, 0.4234, 0.3557], ["O", 0.4058, 0.8902, 0.5458], ["O", 0.9365, 0.3517, 0.6994], ["O", 0.9513, 0.1294, 0.7341], ["Nb", 0.968, 0.4417, 0.3301], ["O", 0.7773, 0.3417, 0.448], ["Nb", 0.3389, 0.9061, 0.857], ["Nb", 0.7629, 0.5848, 0.551], ["Al", 0.6456, 0.6957, 0.4713], ["O", 0.5169, 0.2945, 0.6728], ["Al", 0.6998, 0.1589, 0.4396], ["O", 0.2605, 0.0018, 0.8331], ["Nb", 0.9556, 0.9141, 0.4151], ["O", 0.2426, 0.0054, 0.5808], ["O", 0.2847, 0.6356, 0.4128], ["Nb", 0.2403, 0.6121, 0.7805], ["O", 0.3913, 0.0495, 0.7384], ["O", 0.4341, 0.0709, 0.3396], ["Nb", 0.5332, 0.4571, 0.6567], ["Al", 0.8219, 0.3271, 0.5234], ["O", 0.9975, 0.9091, 0.5631], ["O", 0.9357, 0.0935, 0.5582], ["Al", 0.2377, 0.4155, 0.6562], ["O", 0.8118, 0.0952, 0.6538], ["O", 0.7145, 0.5695, 0.4679], ["O", 0.0514, 0.6184, 0.3717], ["O", 0.7217, 0.0659, 0.3959], ["O", 0.7873, 0.3585, 0.3379], ["O", 0.9928, 0.5736, 0.2793], ["Nb", 0.1372, 0.6715, 0.6622], ["O", 0.1698, 0.7678, 0.5816], ["O", 0.709, 0.9595, 0.7691], ["Al", 0.9283, 0.2754, 0.6404], ["O", 0.5362, 0.1442, 0.4421], ["O", 0.1382, 0.0384, 0.7475], ["O", 0.5056, 0.432, 0.2916], ["O", 0.5903, 0.3824, 0.3865], ["O", 0.9937, 0.3318, 0.2845], ["O", 0.6425, 0.9588, 0.5815], ["O", 0.2561, 0.7155, 0.8382], ["Al", 0.6325, 0.0269, 0.643], ["O", 0.0972, 0.1784, 0.333], ["Al", 0.3577, 0.4412, 0.2891], ["O", 0.6898, 0.831, 0.2611], ["O", 0.6994, 0.5517, 0.6199], ["O", 0.4682, 0.8876, 0.2684], ["O", 0.23, 0.3368, 0.2494], ["Al", 0.3772, 0.9588, 0.2874], ["O", 0.8268, 0.2573, 0.5858], ["O", 0.1418, 0.717, 0.4854], ["O", 0.9434, 0.6635, 0.5466], ["O", 0.0323, 0.8494, 0.3687], ["O", 0.0338, 0.7587, 0.6684], ["O", 0.3233, 0.8126, 0.6528], ["O", 0.7144, 0.3992, 0.5326], ["O", 0.851, 0.931, 0.3489], ["Al", 0.7933, 0.9846, 0.707], ["O", 0.7621, 0.8391, 0.4341], ["Nb", 0.5562, 0.9664, 0.7574], ["O", 0.2797, 0.8716, 0.4061], ["O", 0.9515, 0.827, 0.2694], ["O", 0.546, 0.7702, 0.4909], ["Al", 0.3403, 0.9311, 0.5997], ["O", 0.9951, 0.4355, 0.5137], ["Al", 0.3694, 0.4073, 0.7595], ["Al", 0.5369, 0.7917, 0.2867], ["Nb", 0.0782, 0.0895, 0.5875], ["Al", 0.7868, 0.0953, 0.5572], ["O", 0.6948, 0.6975, 0.5366], ["Nb", 0.6553, 0.4295, 0.3173], ["Nb", 0.4822, 0.7825, 0.5529], ["O", 0.9428, 0.0699, 0.2512], ["O", 0.033, 0.3607, 0.3866], ["Nb", 0.1325, 0.2761, 0.3918], ["Nb", 0.9964, 0.8565, 0.7198], ["O", 0.7561, 0.1541, 0.5007], ["Al", 0.0718, 0.2349, 0.2742], ["O", 0.3604, 0.9338, 0.9215], ["Nb", 0.9418, 0.2883, 0.7653], ["O", 0.0751, 0.4571, 0.796], ["O", 0.2748, 0.5739, 0.6817], ["O", 0.9904, 0.8421, 0.4703], ["O", 0.2312, 0.3266, 0.7142], ["O", 0.3775, 0.4201, 0.624], ["O", 0.1357, 0.6564, 0.732], ["O", 0.0852, 0.0628, 0.6571], ["Nb", 0.3729, 0.0554, 0.4046], ["Al", 0.3009, 0.1016, 0.778], ["O", 0.4803, 0.7029, 0.6154], ["O", 0.6293, 0.1137, 0.708], ["Al", 0.173, 0.7016, 0.4198], ["Nb", 0.4122, 0.6155, 0.3793], ["Nb", 0.023, 0.7428, 0.3084], ["Nb", 0.2849, 0.2155, 0.4794], ["O", 0.415, 0.6163, 0.2982], ["O", 0.5102, 0.5154, 0.7187], ["O", 0.2183, 0.2132, 0.5453], ["O", 0.4112, 0.7813, 0.7459], ["O", 0.3003, 0.1722, 0.4052], ["O", 0.0419, 0.2198, 0.8225], ["O", 0.2434, 0.0223, 0.4833], ["O", 0.9035, 0.9621, 0.8405], ["Nb", 0.1206, 0.8698, 0.5301], ["Al", 0.8517, 0.9017, 0.2832], ["O", 0.5221, 0.5938, 0.4228], ["Al", 0.4288, 0.7389, 0.6755], ["O", 0.2414, 0.3423, 0.4538], ["O", 0.7878, 0.2331, 0.7938], ["O", 0.0884, 0.2919, 0.6279], ["O", 0.2023, 0.8469, 0.2912], ["O", 0.6355, 0.3096, 0.2575], ["O", 0.5541, 0.7999, 0.3576], ["O", 0.0596, 0.5266, 0.6153], ["O", 0.4687, 0.3199, 0.4904], ["O", 0.9575, 0.7671, 0.7756], ["H", 0.6986, 0.2771, 0.2589], ["H", 0.8862, 0.07, 0.224], ["H", 0.3862, 0.0874, 0.2097], ["H", 0.4928, 0.1868, 0.2506], ["H", 0.9325, 0.9003, 0.8286], ["H", 0.996, 0.12, 0.8307], ["H", 0.0803, 0.2712, 0.853], ["H", 0.8243, 0.9416, 0.8204]]}, "structure_after_r2scan": {"lattice_angstrom": [[11.424, 0.0, 0.0], [-5.712, 9.894, 0.0], [0.0, 0.0, 26.376]], "sites_fractional": [["W", 0.2288, 0.6989, 0.0787], ["Se", 0.8958, 0.3663, 0.0147], ["Se", 0.8954, 0.3658, 0.1417], ["W", 0.3953, 0.0312, 0.0778], ["Se", 0.0626, 0.6989, 0.0149], ["Se", 0.0616, 0.6988, 0.1419], ["W", 0.2298, 0.2002, 0.0779], ["Se", 0.8946, 0.8648, 0.0149], ["Se", 0.8948, 0.8647, 0.1415], ["W", 0.3949, 0.5316, 0.0785], ["Se", 0.062, 0.1992, 0.0149], ["Se", 0.0629, 0.2003, 0.1408], ["W", 0.5621, 0.8649, 0.0795], ["Se", 0.2291, 0.533, 0.015], ["Se", 0.2285, 0.5322, 0.1421], ["W", 0.5626, 0.3663, 0.0775], ["Se", 0.2284, 0.032, 0.0148], ["Se", 0.2277, 0.0324, 0.1405], ["W", 0.7282, 0.6983, 0.0786], ["Se", 0.3956, 0.3662, 0.0145], ["Se", 0.3969, 0.3654, 0.1415], ["W", 0.8954, 0.0318, 0.0782], ["Se", 0.5616, 0.6991, 0.0156], ["Se", 0.5611, 0.697, 0.1424], ["W", 0.73, 0.1991, 0.0778], ["Se", 0.3973, 0.8642, 0.0159], ["Se", 0.3944, 0.8656, 0.1422], ["W", 0.8953, 0.5325, 0.0783], ["Se", 0.5623, 0.1981, 0.0143], ["Se", 0.5634, 0.1995, 0.1399], ["W", 0.0611, 0.8646, 0.0781], ["Se", 0.7295, 0.5333, 0.0147], ["Se", 0.7283, 0.5316, 0.1418], ["W", 0.0622, 0.3667, 0.0782], ["Se", 0.7279, 0.0305, 0.0152], ["Se", 0.7299, 0.0335, 0.142], ["O", 0.7899, 0.5861, 0.3231], ["Al", 0.7014, 0.8956, 0.384], ["Nb", 0.6243, 0.3618, 0.4547], ["O", 0.3327, 0.5289, 0.7908], ["O", 0.363, 0.2717, 0.7909], ["O", 0.8283, 0.8674, 0.7023], ["O", 0.3983, 0.0844, 0.2428], ["O", 0.5813, 0.8904, 0.6854], ["Nb", 0.1115, 0.5799, 0.5432], ["O", 0.4704, 0.052, 0.6291], ["Al", 0.4629, 0.1263, 0.6879], ["O", 0.4861, 0.9841, 0.8271], ["O", 0.2811, 0.6074, 0.5407], ["Al", 0.0896, 0.1717, 0.7032], ["O", 0.0403, 0.0818, 0.4313], ["O", 0.2893, 0.4033, 0.3547], ["O", 0.3923, 0.8866, 0.5441], ["O", 0.903, 0.35, 0.7011], ["O", 0.9334, 0.1347, 0.7326], ["Nb", 0.9618, 0.428, 0.3268], ["O", 0.7681, 0.3213, 0.4491], ["Nb", 0.3052, 0.8974, 0.8554], ["Nb", 0.7479, 0.5592, 0.5507], ["Al", 0.6363, 0.6818, 0.4727], ["O", 0.4765, 0.2777, 0.6704], ["Al", 0.6929, 0.1381, 0.4419], ["O", 0.2269, 0.9932, 0.8312], ["Nb", 0.9467, 0.8967, 0.4114], ["O", 0.2199, 0.995, 0.5795], ["O", 0.2744, 0.618, 0.4112], ["Nb", 0.2287, 0.608, 0.7773], ["O", 0.3592, 0.0411, 0.7381], ["O", 0.4313, 0.0575, 0.3375], ["Nb", 0.5171, 0.45, 0.6578], ["Al", 0.8169, 0.3129, 0.5211], ["O", 0.9753, 0.8739, 0.5574], ["O", 0.9239, 0.0681, 0.5668], ["Al", 0.233, 0.4238, 0.6624], ["O", 0.7914, 0.0961, 0.6547], ["O", 0.698, 0.5454, 0.4687], ["O", 0.0441, 0.6043, 0.3688], ["O", 0.7146, 0.0457, 0.3977], ["O", 0.7815, 0.341, 0.3352], ["O", 0.9852, 0.5591, 0.2761], ["Nb", 0.1165, 0.6734, 0.6623], ["O", 0.1551, 0.7595, 0.5774], ["O", 0.6918, 0.9605, 0.7701], ["Al", 0.9132, 0.2751, 0.6442], ["O", 0.5284, 0.123, 0.4431], ["O", 0.1201, 0.055, 0.7446], ["O", 0.5034, 0.4259, 0.2951], ["O", 0.5843, 0.3603, 0.3867], ["O", 0.994, 0.3207, 0.2827], ["O", 0.6278, 0.9588, 0.5829], ["O", 0.2359, 0.7106, 0.8335], ["Al", 0.613, 0.0272, 0.6438], ["O", 0.0838, 0.1584, 0.331], ["Al", 0.3505, 0.4245, 0.2884], ["O", 0.6786, 0.8092, 0.2623], ["O", 0.6824, 0.5278, 0.6196], ["O", 0.4601, 0.8701, 0.27], ["O", 0.2265, 0.3137, 0.2492], ["Al", 0.3711, 0.9456, 0.2847], ["O", 0.8293, 0.2559, 0.5851], ["O", 0.1281, 0.6976, 0.4825], ["O", 0.9275, 0.6285, 0.5447], ["O", 0.03, 0.8397, 0.366], ["O", 0.0225, 0.7682, 0.6658], ["O", 0.3025, 0.8097, 0.6523], ["O", 0.6986, 0.3733, 0.5323], ["O", 0.8414, 0.9117, 0.3484], ["Al", 0.7731, 0.9842, 0.7077], ["O", 0.7529, 0.8184, 0.4329], ["Nb", 0.5406, 0.9729, 0.761], ["O", 0.2727, 0.8563, 0.4047], ["O", 0.9417, 0.8104, 0.2683], ["O", 0.545, 0.7657, 0.4937], ["Al", 0.3215, 0.9243, 0.5972], ["O", 0.9916, 0.4207, 0.5128], ["Al", 0.3659, 0.4068, 0.7631], ["Al", 0.5256, 0.7716, 0.2867], ["Nb", 0.0704, 0.0512, 0.5847], ["Al", 0.7845, 0.0874, 0.5621], ["O", 0.6848, 0.6765, 0.537], ["Nb", 0.6517, 0.4171, 0.3176], ["Nb", 0.4721, 0.7823, 0.5534], ["O", 0.929, 0.0527, 0.25], ["O", 0.023, 0.3441, 0.385], ["Nb", 0.1199, 0.2576, 0.3891], ["Nb", 0.9882, 0.8717, 0.7182], ["O", 0.7562, 0.1378, 0.5024], ["Al", 0.0642, 0.2166, 0.2708], ["O", 0.3038, 0.9053, 0.9203], ["Nb", 0.9181, 0.2856, 0.7655], ["O", 0.0617, 0.4537, 0.7919], ["O", 0.269, 0.579, 0.6896], ["O", 0.9705, 0.8086, 0.4654], ["O", 0.2331, 0.3299, 0.717], ["O", 0.3667, 0.4319, 0.6253], ["O", 0.1135, 0.652, 0.7303], ["O", 0.0728, 0.054, 0.6548], ["Nb", 0.3697, 0.0401, 0.4022], ["Al", 0.2759, 0.1019, 0.7782], ["O", 0.4616, 0.7069, 0.6172], ["O", 0.6031, 0.1124, 0.7086], ["Al", 0.1646, 0.6855, 0.4172], ["Nb", 0.4015, 0.5945, 0.3792], ["Nb", 0.0165, 0.7279, 0.3056], ["Nb", 0.2681, 0.1973, 0.4775], ["O", 0.4021, 0.5978, 0.2982], ["O", 0.5087, 0.5102, 0.7212], ["O", 0.1922, 0.1947, 0.541], ["O", 0.3953, 0.7897, 0.7469], ["O", 0.293, 0.1522, 0.4042], ["O", 0.0152, 0.2164, 0.8234], ["O", 0.2248, 0.0001, 0.4821], ["O", 0.8904, 0.9601, 0.8385], ["Nb", 0.1021, 0.844, 0.5216], ["Al", 0.8421, 0.8852, 0.2815], ["O", 0.5083, 0.5779, 0.426], ["Al", 0.4139, 0.7455, 0.6776], ["O", 0.2344, 0.3276, 0.4502], ["O", 0.7634, 0.2278, 0.7946], ["O", 0.0739, 0.2866, 0.6464], ["O", 0.1956, 0.8354, 0.289], ["O", 0.6259, 0.3017, 0.2568], ["O", 0.5436, 0.7786, 0.3578], ["O", 0.055, 0.5222, 0.6164], ["O", 0.4526, 0.2946, 0.49], ["O", 0.9558, 0.7813, 0.7734], ["H", 0.6903, 0.2712, 0.2527], ["H", 0.8735, 0.0513, 0.2219], ["H", 0.3457, 0.0821, 0.2135], ["H", 0.4846, 0.1757, 0.2464], ["H", 0.924, 0.9018, 0.8268], ["H", 0.9745, 0.1162, 0.83], ["H", 0.0511, 0.2661, 0.8543], ["H", 0.8064, 0.9313, 0.8204]]}, "definitions": "The barrier for holes is the channel's valence edge less the insulator's, and that for electrons is the insulator's conduction edge less the channel's. By our own rule, the glass's valence edge passes over one filled level for every 20 anions, which in oxides usually puts it 0.2 to 0.7 eV under the highest, and with nitrogen can put it further. Its conduction edge passes over up to as many empty levels that are spread over fewer than ten atoms.", "run_times": ["r²SCAN and HSE06 on the channel in our DFT code, 2 runs (3 to 12 atoms): 24 to 45 s each on 16 vCPUs (AMD EPYC, Intel Xeon).", "melt, quench and vibrations of the glass with PET-MAD, 6 runs (108 atoms): 1,263 to 2,820 s each on 4 vCPUs (AMD EPYC, Intel Xeon).", "r²SCAN relaxation of the glass in our DFT code, 6 runs (108 atoms): 169 to 514 s each on 16 vCPUs (AMD EPYC, Intel Xeon).", "levels of the glass in our DFT code, once with HSE06 and twice with dielectric-dependent PBE0, 6 runs (108 atoms): 266 to 486 s each on 16 vCPUs (AMD EPYC, Intel Xeon).", "melt and quench of the film with PET-MAD, 16 runs (138 atoms): 1,612 to 2,773 s each on 4 vCPUs (AMD EPYC).", "relaxation of the sheet on the film with PET-MAD and D3, 16 runs (174 atoms): 408 to 718 s each on 4 vCPUs (AMD EPYC).", "r²SCAN+rVV10 relaxation of the stack in our DFT code, 16 runs (174 atoms): 78 to 182 s each on 16 vCPUs (AMD EPYC)."]}